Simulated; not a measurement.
{"formula": "GeS", "space_group": "Pnma", "property": "the electronic and static permittivities, Born charges and optical vibrations at Γ", "method": {"name": "the dielectric response, starting from the crystal as relaxed in B3LYP", "program": "our DFT code", "run_in": "B3LYP", "by_quantity": ["birefringence: B3LYP, of the electrons alone, at long wavelengths; in size", "refractive index: B3LYP, of the electrons alone, at long wavelengths"], "in_general": "Perturbation theory gives the electronic permittivity and, except in most magnets, the Born charges. Where it can't take the ground state's functional, another stands in. Harmonic vibrations give the ions' part. Against measurements, r²SCAN's electronic permittivity was typically 5% off (HSE06's 2%), at worst 31% high or 66% low, and the top frequency 3%. Across 120 crystals, r²SCAN's static permittivity was typically 4% off below 20, and 21% above. Our DFT code gives the electrons' response and force constants. A repeat uses VASP. Our own scripts take slopes where runs give only forces or Berry phases, impose symmetry and sum rules, find the modes, and apply Gonze and Lee's formulas.", "caveats": ["Our DFT code calculated the response to a field and the vibrations at Γ by perturbation theory in B3LYP, for the relaxed crystal. The force constants come from a coarser k-mesh than usual, and are corrected by the change that r²SCAN shows between the two. The field's k-mesh was a little too coarse. So the response is corrected by two thirds of the change that r²SCAN shows from that mesh to a converged one, since HSE06's electronic permittivity changed by about that share in our tests."]}, "caution": "Some of these results are doubtful; see the notes after them.", "values": {"electronic_permittivity": 5.97, "static_permittivity": 9.6, "refractive_index": 2.444, "birefringence": 0.546, "lowest_optical_vibration_at_Γ_in_cm⁻¹": 14, "highest_vibration_at_Γ_without_the_longitudinal_shift_in_cm⁻¹": 352, "highest_vibration_at_Γ_with_the_longitudinal_shift_in_cm⁻¹": 352}, "structure": {"cell": {"a": 12.362, "b": 3.628, "c": 4.903}, "sites": [["Ge", "4c", 0.1433, 0.25, 0.1685], ["S", "4c", 0.3303, 0.25, 0.995]], "relaxed_in": "B3LYP", "starting_structure": "a measured one from the Crystallography Open Database"}, "notes_on_the_results": {"notes": ["Our DFT code calculated the response to a field and the vibrations at Γ by perturbation theory in B3LYP, for the relaxed crystal. The force constants come from a coarser k-mesh than usual, and are corrected by the change that r²SCAN shows between the two. The field's k-mesh was a little too coarse. So the response is corrected by two thirds of the change that r²SCAN shows from that mesh to a converged one, since HSE06's electronic permittivity changed by about that share in our tests. Uncorrected, its mean is 5.80.", "Electronic permittivity ε∞, with the ions held: 4.45 along a, 7.05 along b and 6.42 along c, with a mean of 5.97. Well below the gap and above the vibrations, the mean gives a refractive index of 2.444, and the birefringence is 0.546. Light that passes straight through the layers has indices of 2.535 and 2.655, which differ by 0.120.", "Born charges in e, as means over directions: Ge +2.02 (principal values +1.10, +2.38 and +2.59), S −2.02 (principal values −2.77, −2.59 and −0.71).", "Static permittivity, with the ions free and the cell held: 5.35 along a, 12.6 along b and 10.8 along c, with a mean of 9.60. For a field straight across the layers it is 5.35. Of the 3.62 that the ions add to the mean, 1.85 comes from the vibration at 220 cm⁻¹ (kinetic energy 69% S and 31% Ge), 0.87 from that at 283 cm⁻¹ (71% S and 29% Ge) and 0.40 from that at 104 cm⁻¹ (68% Ge and 32% S). The polar vibrations' mean frequency, weighted by what each adds and taken over inverse squares, is 194 cm⁻¹.", "Optical vibrations at Γ, without the longitudinal shift, run from 14 to 352 cm⁻¹, and number 21. The lowest one's kinetic energy is 70% Ge and 30% S, and the highest one's 73% S and 27% Ge. With the field that a long polar wave brings, the polar vibrations reach 351 cm⁻¹ at most, so the highest frequency is still the 352 of one that isn't polar.", "The lowest frequency is too near zero to tell whether the crystal would distort, since for such a vibration a real one under 20 cm⁻¹ can't be told from an imaginary one."], "on_the_method": {"caveats": ["The lowest frequency is too near zero to tell whether the crystal would distort, since for such a vibration a real one under 20 cm⁻¹ can't be told from an imaginary one.", "Its layers, chains or molecules are all but unbound in this functional, so its volume probably depends on where the relaxation stopped."]}}, "run_times": {"this_calculation": ["Our DFT code, B3LYP DFPT Γ-point phonons with their ground state (8 atoms, 36 k-points): 4.7 min on 16 vCPUs (Intel Xeon).", "Our DFT code, r²SCAN DFPT Γ-point phonons with their ground state, 2 runs (8 atoms): 63 s (36 k-points) and 99 s (72 k-points) on 16 vCPUs (Intel Xeon).", "Our DFT code, B3LYP single point (8 atoms, 24 k-points): 19 s on 16 vCPUs (Intel Xeon).", "Our DFT code, B3LYP DFPT permittivity and Born charges with their ground state (8 atoms, 24 k-points): 9.4 min on 16 vCPUs (Intel Xeon).", "Our DFT code, r²SCAN DFPT permittivity and Born charges with their ground state (8 atoms, 24 k-points): 42 s on 4 vCPUs (AMD EPYC).", "Our DFT code, r²SCAN DFPT permittivity and Born charges with their ground state (8 atoms, 72 k-points, 576-point k-mesh for the field's response in a reduced basis): 3.4 min on 16 vCPUs (Intel Xeon).", "Together these used 5.5 vCPU-hours."]}}